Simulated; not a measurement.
{"formula": "YNbO4", "space_group": "C2/c", "property": "point defect", "of": {"defect": "Y on Nb's site"}, "method": {"name": "HSE06 supercell at one k-point, with the atoms held where r²SCAN left them after a search in PBEsol, and corrected for its size", "program": "VASP 6.6.1, with our DFT code for the band gap and the permittivities, and pydefect 0.10.1 for the correction", "known_error": "This sort of defect wasn't checked systematically, but donors' levels deeper than 0.1 eV were 0.3 eV from measured ones on average, and anion vacancies' 0.5 eV; it binds localised holes less deeply than our study in r²SCAN, by up to 2 eV in the widest gaps."}, "notes": ["Charges from 0 to −2 were calculated, in a supercell of 60 atoms whose images lie 9.8 Å apart. There, at one mean-value k-point, away from Γ, VASP relaxed nine defect structures with PBEsol, and then, with r²SCAN, the best at each charge that the defect held. A relaxation stops, often at its first step in the second functional, once it is predicted to gain under 4 meV more in the first or 8 meV in the second, and that gain is counted. One that runs out of steps may have up to 50 meV left. The size correction (after Kumagai and Oba) uses a static permittivity of 13 to 30 by axis.", "This Y has no valence electron left to give once the defect's charge is −2, so at 0 the further holes are on the host's atoms, some of which may have formed a new bond. Only the nearest neighbours are listed, so longer bonds may be left out.", "In such a compound of Nb, HSE06's gap may be too wide as well as too narrow, and the levels' depths err with it.", "The remaining notes are on the crystal's structure and ground state.", "In a wide-gap oxide of Ti, V, Nb, Ta, Mo or W, the gap in r²SCAN is typically 0 to 15% below the measured edge of absorption, by our tests."], "caution": "Some of these results are doubtful; see the notes after them.", "values": {"host_band_gap_eV": 5.24, "stable_charges": [0, -1, -2], "further_charges_may_be_stable": true, "transition_levels": [{"charges": "0/-1", "above_valence_band_eV": 0.72, "below_conduction_band_eV": 4.52}, {"charges": "-1/-2", "above_valence_band_eV": 1.24, "below_conduction_band_eV": 4.0}]}, "structure": {"cell": {"a": 7.084, "b": 10.985, "c": 5.093, "beta": 131.81}, "sites": [["Y", "4e", 0, 0.1285, 0.25], ["Nb", "4e", 0, 0.6081, 0.25], ["O", "8f", 0.1604, 0.2896, 0.6617], ["O", "8f", 0.2469, 0.4675, 0.2017]], "relaxed_in": "r²SCAN", "starting_structure": "a measured one from the Crystallography Open Database"}, "ground_state": {"method": "r²SCAN", "program": "our DFT code", "energy_above_hull_meV_per_atom": 0, "magnetic_order": "none"}, "notes_on_the_results": {"notes": ["VASP then ran HSE06 on four of the defect's structures and on the perfect cell, with the atoms held. Those are the states that were stable in r²SCAN or might become so, and the hybrid hasn't tested any other charge. The valence-band top is the perfect cell's highest level, moved by r²SCAN's step from its k-point to the true top, and the gap of 5.2 eV is HSE06's by our DFT code.", "As the Fermi level rises through the gap, the defect's charge goes from 0 to −1, then −2. (0/−1) lies 0.72 eV above the valence-band top and 4.52 eV below the conduction-band bottom. (−1/−2) lies 1.24 eV above the valence-band top and 4.00 eV below the conduction-band bottom. No positive state was found to be stable in the gap.", "Counting from the valence-band top, the study from r²SCAN's energies, in the same gap, has (0/−1) unsettled at 0.27 eV; (−1/−2) at 1.44 eV. That study's energy at a charge of −1 isn't plain r²SCAN's, whose self-interaction tends to spread a carrier. The trapped hole's energy is taken from its orbital, as calculated in the same structure without that carrier.", "At a charge of −2, it has 6 O at 2.13 to 2.54 Å, where Nb had 6 O at 1.85 to 2.47 Å. At a charge of −1, with one unpaired electron and 70% of the atoms' spin on one O, it has 6 O at 2.11 to 2.57 Å, where Nb had 6 O at 1.85 to 2.47 Å. At a charge of 0, it has 6 O at 2.12 to 2.26 Å, where Nb had 4 O at 1.85 to 1.92 Å, and 2 O atoms have moved 1.0 Å off their sites.", "At a charge of 0, HSE06 leaves a force of 0.7 eV/Å, net of any in the perfect cell, on an atom, so that state might gain up to some tenths of an eV by relaxing. With self-interaction taken out, the study in r²SCAN traps a hole 1.44 eV from the valence-band top, at a charge of −1. Methods can differ by half an eV or more on such a carrier, even on one structure.", "No run was made at a positive charge, since the search stops where PBEsol shows no level of the defect's own for more holes, so such a state isn't ruled out."]}, "run_times": {"this_property": ["Our DFT code, r²SCAN single point (12 atoms, 75 k-points): 4 s on 4 vCPUs (Intel Xeon).", "Our DFT code, HSE06 single point with band energies (12 atoms, 45 k-points, bands at 6 k-points): 35 s on 16 vCPUs (Intel Xeon).", "Our DFT code, r²SCAN single point with band energies (12 atoms, 128 k-points, bands at 4 k-points): 9 s on 4 vCPUs (Intel Xeon).", "Our DFT code, r²SCAN DFPT Γ-point phonons, permittivity and Born charges with their ground state (12 atoms, 75 k-points): 2.4 min on 16 vCPUs (Intel Xeon).", "pydefect, finite-size charge corrections, 18 runs: 2 to 4 s each on 4 vCPUs, summing to 42 s.", "Its runs, timed or not, include those on the perfect crystal, and the semilocal search for the defect's structures."]}}